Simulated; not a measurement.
{"formula": "RhPd4Al5", "space_group": "P4/mmm", "property": "Bader charges", "method": {"name": "r²SCAN, with Bader's analysis of the density", "program": "our DFT code", "known_error": "In our tests on over 100 crystals, our DFT code's and VASP's mean charges of an element differed by 0.01 e in the median, and by about 0.3 e at most, in perchlorates, where our DFT code's match a calculation with all the electrons."}, "notes": ["Sites are numbered by element in the order of the structure's list, and are given only where an element's atoms differ by 0.05 e or more.", "A Bader charge is not an oxidation state: in a salt it's usually smaller, and in an alloy it also counts how the atoms share the space.", "Our own script averages the atoms' charges, and gives any maximum of the density on a bond between two like atoms of a non-metal or metalloid to those atoms.", "Electrons between the atoms, as in an electride, count as an atom's unless the density has a maximum there."], "values": {"mean_charges_e": {"Rh": -2.17, "Pd": -1.8, "Al": 1.87}, "charges_of_unlike_sites_e": {"Pd1": -1.77, "Pd2": -1.83, "Al1": 1.83, "Al2": 1.95, "Al3": 1.82}, "mean_basin_volumes_Å3": {"Rh": 22.4, "Pd": 21.6, "Al": 6.3}}, "structure": {"cell": {"a": 3.011, "c": 15.451}, "sites": [["Rh", "1a", 0, 0, 0], ["Pd", "2g", 0, 0, 0.1972], ["Pd", "2g", 0, 0, 0.3992], ["Al", "1d", 0.5, 0.5, 0.5], ["Al", "2h", 0.5, 0.5, 0.0964], ["Al", "2h", 0.5, 0.5, 0.2985]], "relaxed_in": "r²SCAN", "starting_structure": "a calculated one from the Alexandria database"}, "ground_state": {"method": "r²SCAN", "program": "our DFT code", "energy_above_hull_meV_per_atom": 38, "magnetic_order": "none"}, "run_times": {"this_property": ["Our DFT code, r²SCAN single point with Bader charges (10 atoms, 676 k-points): 40 s on 4 vCPUs (Intel Xeon)."]}}